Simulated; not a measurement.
{"formula": "MnRh2S4", "space_group": "Fd-3m", "property": "electronic permittivity and Born charges", "method": {"name": "HSE06 perturbation theory, with the ions held, on the structure from r²SCAN, in its magnetic order", "program": "dft", "known_error": "In our tests of HSE06 on 15 magnetic insulators, beside four in which it gave no value or didn't finish, the electronic permittivity was typically 6% from the measured one, and no crystal's mean error was much over 10%, except in two compounds of Eu, whose values were 20 and 51% too high."}, "notes": ["The indices and the reflectance, at normal incidence, hold well below the gap and above the vibrations, and the polarisability is by Clausius and Mossotti's relation.", "Tensors have x along a and y in the plane of a and b, and a Born tensor is that of the atom at its site's listed position, with a row for each direction of the field.", "The structure's stability wasn't tested in HSE06.", "The remaining notes are on the crystal's structure and ground state.", "r²SCAN can choose the wrong magnetic order, or give one to a crystal that really has none."], "caution": "Some of these results are doubtful; see the notes after them.", "values": {"electronic_permittivity": 9.84, "refractive_index": 3.14, "principal_refractive_indices": [3.137, 3.137, 3.137], "birefringence": 0.0, "reflectance_below_the_gap": 0.267, "electronic_polarisability_Å3_per_formula_unit": 22.4, "electronic_permittivity_tensor": [[9.84, 0, 0], [0, 9.84, 0], [0, 0, 9.84]], "born_charges_e": [{"site": "Mn", "mean": 1.96}, {"site": "Rh", "mean": 1.21, "tensor": [[1.21, 0.47, 0.47], [0.47, 1.21, 0.47], [0.47, 0.47, 1.21]]}, {"site": "S", "mean": -1.09, "tensor": [[-1.09, -0.06, -0.06], [-0.06, -1.09, -0.06], [-0.06, -0.06, -1.09]]}]}, "structure": {"origin_choice": 2, "cell": {"a": 10.012}, "sites": [["Mn", "8a", 0.125, 0.125, 0.125], ["Rh", "16d", 0.5, 0.5, 0.5], ["S", "32e", 0.2631, 0.2631, 0.2631]], "relaxed_in": "r²SCAN", "starting_structure": "a calculated one from the Alexandria database"}, "ground_state": {"method": "r²SCAN", "program": "dft", "energy_above_hull_meV_per_atom": 0, "magnetic_order": "antiferromagnetic"}, "notes_on_the_results": {"notes": ["Where the gap without exact exchange is narrow or closed, as it is here, HSE06's electronic permittivity can be far off.", "The remaining notes are on the crystal's structure and ground state.", "Without a U, the gap in r²SCAN of a compound with moments on an open d shell can be several times too narrow."]}, "run_times": {"this_property": ["HSE06 single point (14 atoms, 3×3×3 k-mesh, spin-polarised): 48 s on 16 vCPUs (Intel Xeon).", "HSE06 DFPT permittivity and Born charges with their ground state (14 atoms, 3×3×3 k-mesh, further k-points of its own for the field's response, spin-polarised): 7.9 min on 32 vCPUs (Intel Xeon).", "Together these used 4.4 vCPU-hours."]}}